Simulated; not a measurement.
{"formula": "Pb2MnO4", "space_group": "P-42_1c", "property": "relaxed structure and ground state", "method": {"name": "r²SCAN0", "program": "dft", "in_general": "The crystal is relaxed with density functional theory in a plane-wave PAW code, using r²SCAN0, a hybrid of r²SCAN with a quarter of exact exchange, with spin. DFT starts from a learned potential's guess (PET-MAD or PET-OMat) where that lies near the starting structure, and from the starting structure too where the guess goes far. A few collinear magnetic orders are tried wherever a moment survives, and the relaxation keeps the starting symmetry unless such an order lowers it. All this is at 0 K, for perfectly ordered crystals, without zero-point energy, spin–orbit coupling, a Hubbard U or long-range dispersion forces. Here r²SCAN relaxes each crystal first and searches its magnetic orders. r²SCAN0 then relaxes it again on a coarser k-mesh, and its energy is corrected to the usual mesh by the change that r²SCAN shows between the two. In HSE06, where we tested it, that leaves an error of about 2 meV per atom in an insulator, and up to 20 in a metal. Where both functionals give a crystal no moments and a gap of over 0.15 eV, and r²SCAN shows that the coarser mesh displaces its structure, that is corrected in the same way.", "caveats": ["Spin–orbit coupling, which is left out, may narrow this gap. In our tests on 186 insulators with lead, pooled over methods from PBE and r²SCAN to hybrids and G₀W₀, it took 0.3 eV off the gap in the median, and up to 1.4."]}, "structure": {"cell": {"a": 12.835, "c": 5.079}, "sites": [["Pb", "8e", 0.0016, 0.3289, 0.2055], ["Pb", "8e", 0.0757, 0.1251, 0.7545], ["Mn", "8e", 0.1962, 0.7725, 0.7627], ["O", "8e", 0.0606, 0.7732, 0.8972], ["O", "8e", 0.0877, 0.1902, 0.3462], ["O", "8e", 0.1444, 0.7212, 0.4368], ["O", "8e", 0.1748, 0.2556, 0.9218]], "relaxed_in": "r²SCAN0", "starting_structure": "a measured one from the Crystallography Open Database", "before_relaxation": {"space_group": "P-42_1c", "cell": {"a": 12.773, "c": 5.142}, "sites": [["Pb", "8e", 0.007, 0.3308, 0.2039], ["Pb", "8e", 0.0776, 0.1221, 0.7563], ["Mn", "8e", 0.1959, 0.7719, 0.7633], ["O", "8e", 0.055, 0.772, 0.928], ["O", "8e", 0.082, 0.186, 0.38], ["O", "8e", 0.138, 0.713, 0.445], ["O", "8e", 0.165, 0.251, 0.945]]}}, "values": {"volume_Å3_per_atom": 14.94, "density_g_per_cm3": 8.47, "formation_energy_eV_per_atom": -1.467, "band_gap_eV": 3.36, "least_direct_gap_eV": 3.58, "magnetic_order": "antiferromagnetic", "net_spin_moment_μB_per_formula_unit": 0.0, "largest_atomic_spin_moment_μB": 2.63}, "measured": ["Measured at an unlisted temperature: a = 12.773 Å and c = 5.142 Å (Teichert and Müller-Buschbaum, Zeitschrift für anorganische und allgemeine Chemie, 1991; COD 2002499). The relaxed volume is 0.3% smaller. In the measured cell, the relaxed fractional coordinates put every atom within 0.20 Å of its measured place. One Mn atom's 6 nearest O in the measured crystal lie at a mean of 1.97 Å, and in the relaxed one the same atoms lie at a mean of 1.89 Å. Either the calculation or the measurement may be at fault, since published coordinates are often much less sure than the cell."], "notes_on_the_results": {"notes": ["Relaxed Pb₂MnO₄: space group P-42_1c, 56 atoms in the primitive cell, 14.94 Å³ per atom, 8.47 g/cm³", "Neighbours: Pb1 has 4 O (3 at 2.19 to 2.30 and 1 at 2.81 Å) [PbO₃ trigonal pyramid; 1 more O at 3.19 Å]. Pb2 has 5 O (3 at 2.24 to 2.30 and 2 at 2.75 to 2.79 Å) [2 more O at 3.12 to 3.14 Å]. Mn has 6 O at 1.87 to 1.92 Å [MnO₆ octahedron, angles 81 to 100°]. O1 has 1 Mn at 1.87 Å and 3 Pb (1 at 2.19, 1 at 2.30 and 1 at 2.75 Å). O2 has 1 Mn at 1.88 Å and 2 Pb at 2.21 and 2.24 Å. O3 and O4 have 2 Mn at 1.89 to 1.92 Å (99° apart) and 2 Pb (1 at 2.27 to 2.30 and 1 at 2.79 to 2.81 Å). The shortest Mn–Mn distance is 2.89 Å, Pb–Mn 3.26 Å and Pb–Pb 3.61 Å.", "DFT ends in this structure both from the starting structure and from a learned potential's guess. Those two relaxations were in r²SCAN, from whose result r²SCAN0 went on.", "Formation energy: −1.467 eV per atom, from fcc Pb (space group Fm-3m), antiferromagnetic δ-Mn (space group Im-3m, not its usual form) and O₂ molecules.", "Magnetism: undecided, since the lowest states are too close to rank with confidence. One has a net moment of 0.7 μB per formula unit, and the results here are for another, which is antiferromagnetic, with no net moment. That doubt is from r²SCAN's search. Spins are opposed in all of the Mn–Mn pairs at 2.89 Å. The spins form alternating (001) layers, 2.5 Å apart. The moments within atomic spheres, whose radii are about 0.4 of each atom's shortest bond and so grow with it, are Mn ±2.62 μB. r²SCAN searched the magnetic orders from 24 collinear starts, and its best with opposed spins was then relaxed in r²SCAN0 too. In r²SCAN0 that lies 0.5 meV per Mn above parallel spins, which is too little to rank them. The order that can't be ranked against this one has a net moment. r²SCAN favours opposed spins, so an order that wasn't run in r²SCAN0 may lie lower than either. So that difference isn't given as the energy between orders. In r²SCAN itself, the best order with opposed spins lies 3.2 meV per Mn below parallel spins.", "r²SCAN had relaxed the crystal to 15.21 Å³ per atom.", "Band gap (r²SCAN0): 3.36 eV, indirect, from Γ to a point near k = (0, 0, 0.36). The least direct gap is 3.58 eV, at a point near k = (0, 0, 0.33). Spin–orbit coupling, which is left out, may narrow this gap. In our tests on 186 insulators with lead, pooled over methods from PBE and r²SCAN to hybrids and G₀W₀, it took 0.3 eV off the gap in the median, and up to 1.4. On this structure r²SCAN's gap is 1.79 eV, and its least direct gap is 1.93 eV. Here k is in the reciprocal axes of the conventional cell."]}, "run_times": {"this_calculation": ["The learned potential PET-OMat, first guess at the structure, which DFT may not use (56 atoms): 12 s on 4 vCPUs (AMD EPYC).", "r²SCAN single point, 29 runs (56 atoms, spin-polarised): from 16 s to 2.2 min (both of those: 8 k-points, light settings) on 16 vCPUs, summing to 19 min.", "r²SCAN single point, 4 runs (56 atoms): from 53 s (8 k-points, light settings) to 2.1 min (4 k-points, spin-polarised) on 4 vCPUs (Intel Xeon), summing to 6.5 min.", "r²SCAN relaxation, 4 runs (56 atoms, 12 k-points, spin-polarised): from 54 s to 2.4 min (both of those: 5 steps) on 16 vCPUs, summing to 5.7 min.", "r²SCAN0 single point, 3 runs (56 atoms, 4 k-points, spin-polarised): 81 s to 4.2 min each on 32 vCPUs (Intel Xeon), summing to 7.0 min.", "PBEsol+U single point, 3 runs (56 atoms, 4 k-points, spin-polarised): 2.5 to 2.6 min each on 4 vCPUs (Intel Xeon), summing to 7.6 min.", "r²SCAN0 single point, 3 runs (56 atoms, 4 k-points, spin-polarised): 8.1 to 15 min each on 32 vCPUs (Intel Xeon), summing to 37 min.", "r²SCAN0 relaxation, 2 runs (56 atoms, 4 k-points, spin-polarised, 6 steps): 3.9 to 8.2 min each on 32 vCPUs.", "r²SCAN single point with band energies, 3 runs (56 atoms, 40 k-points, spin-polarised): from 99 s (bands at 21 k-points) to 4.8 min (bands at 51 k-points) on 16 vCPUs, summing to 11 min.", "r²SCAN0 single point with band energies (56 atoms, 8 k-points, bands at 2 k-points, spin-polarised): 6.3 min on 32 vCPUs (Intel Xeon).", "Together these used 43 vCPU-hours."]}}